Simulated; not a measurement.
{"formula": "Sb3O(PO4)3", "space_group": "P2_1/m", "property": "electric field gradients and quadrupole couplings", "method": {"name": "r²SCAN", "program": "dft", "known_error": "In our tests on 74 crystals, 83 quadrupole couplings of various elements lay typically 10% from the measured ones, and within 25% four times in five, though small ones can be far off."}, "notes": ["The gradients are for atoms at rest. Vzz is the tensor's principal value of largest size. A coupling is the size of eQVzz/h, for the isotope's tabulated quadrupole moment Q (Stone, IAEA, INDC(NDS)-0833, 2021). A site's number counts its element's sites in the structure's order.", "Spin–orbit coupling is left out, which can move the gradients at and beside Sb. In our tests it moved some heavy elements' by next to nothing, and Bi's in Bi₂Se₃ by over half.", "The remaining notes are on the crystal's structure and ground state.", "The gap in r²SCAN is typically 20 to 30% too narrow, by our tests."], "caution": "Some of these results are doubtful; see the notes after them.", "structure": {"cell": {"a": 7.891, "b": 6.607, "c": 11.384, "beta": 91.37}, "sites": [["Sb", "2a", 0, 0, 0], ["Sb", "2e", 0.2493, 0.25, 0.5248], ["Sb", "2e", 0.6582, 0.25, 0.8085], ["P", "2e", 0.2354, 0.25, 0.2244], ["P", "2e", 0.3398, 0.25, 0.8868], ["P", "2e", 0.8391, 0.25, 0.5418], ["O", "2e", 0.0195, 0.25, 0.5979], ["O", "2e", 0.0784, 0.25, 0.1388], ["O", "2e", 0.1695, 0.25, 0.3502], ["O", "2e", 0.4118, 0.25, 0.7569], ["O", "2e", 0.5195, 0.25, 0.9521], ["O", "2e", 0.7116, 0.25, 0.6443], ["O", "2e", 0.874, 0.25, 0.8898], ["O", "4f", 0.1955, 0.5634, 0.5317], ["O", "4f", 0.2409, 0.0588, 0.9107], ["O", "4f", 0.3434, 0.0608, 0.1999]], "relaxed_in": "r²SCAN", "starting_structure": "a calculated one from the Materials Project"}, "values": {"sites": {"Sb1": {"Vzz_1e21_V_per_m2": 11.4, "asymmetry": 0.54, "Vzz_axis": "at 76° to its shortest bond (to O)", "isotope": "121Sb", "quadrupole_coupling_size_MHz": 150, "highest_NQR_line_MHz": 42.7}, "Sb2": {"Vzz_1e21_V_per_m2": -30.7, "asymmetry": 0.41, "Vzz_axis": "at 34° to its shortest bond (to O)", "isotope": "121Sb", "quadrupole_coupling_size_MHz": 403, "highest_NQR_line_MHz": 117}, "Sb3": {"Vzz_1e21_V_per_m2": 18.2, "asymmetry": 0.37, "Vzz_axis": "along b (towards a neighbouring O)", "isotope": "121Sb", "quadrupole_coupling_size_MHz": 239, "highest_NQR_line_MHz": 70.0}, "P1": {"Vzz_1e21_V_per_m2": 1.44, "asymmetry": 0.01}, "P2": {"Vzz_1e21_V_per_m2": 3.86, "asymmetry": 0.31}, "P3": {"Vzz_1e21_V_per_m2": 3.06, "asymmetry": 0.96}, "O1": {"Vzz_1e21_V_per_m2": 12.0, "asymmetry": 0.74, "isotope": "17O", "quadrupole_coupling_size_MHz": 7.41, "highest_NQR_line_MHz": 2.04}, "O2": {"Vzz_1e21_V_per_m2": 9.77, "asymmetry": 0.56, "isotope": "17O", "quadrupole_coupling_size_MHz": 6.05, "highest_NQR_line_MHz": 1.72}, "O3": {"Vzz_1e21_V_per_m2": 12.1, "asymmetry": 0.29, "isotope": "17O", "quadrupole_coupling_size_MHz": 7.48, "highest_NQR_line_MHz": 2.21}, "O4": {"Vzz_1e21_V_per_m2": -9.82, "asymmetry": 1.0, "isotope": "17O", "quadrupole_coupling_size_MHz": 6.08, "highest_NQR_line_MHz": 1.61}, "O5": {"Vzz_1e21_V_per_m2": 10.5, "asymmetry": 0.81, "isotope": "17O", "quadrupole_coupling_size_MHz": 6.51, "highest_NQR_line_MHz": 1.78}, "O6": {"Vzz_1e21_V_per_m2": 14.1, "asymmetry": 0.29, "isotope": "17O", "quadrupole_coupling_size_MHz": 8.72, "highest_NQR_line_MHz": 2.57}, "O7": {"Vzz_1e21_V_per_m2": 11.9, "asymmetry": 0.55, "isotope": "17O", "quadrupole_coupling_size_MHz": 7.4, "highest_NQR_line_MHz": 2.11}, "O8": {"Vzz_1e21_V_per_m2": 10.6, "asymmetry": 0.25, "isotope": "17O", "quadrupole_coupling_size_MHz": 6.55, "highest_NQR_line_MHz": 1.94}, "O9": {"Vzz_1e21_V_per_m2": 9.53, "asymmetry": 0.19, "isotope": "17O", "quadrupole_coupling_size_MHz": 5.9, "highest_NQR_line_MHz": 1.76}, "O10": {"Vzz_1e21_V_per_m2": 13.3, "asymmetry": 0.27, "isotope": "17O", "quadrupole_coupling_size_MHz": 8.21, "highest_NQR_line_MHz": 2.43}}}, "ground_state": {"method": "r²SCAN", "program": "dft", "energy_above_hull_meV_per_atom": 127, "magnetic_order": "none"}, "notes_on_the_results": {"notes": ["By Löwdin's projections, Sb1's p orbital along the axis of Vzz holds 0.47 electrons, and the two across it 0.52 each on average; Sb2's p orbital along the axis of Vzz holds 0.74 electrons, and the two across it 0.46 each on average; Sb3's p orbital along the axis of Vzz holds 0.56 electrons, and the two across it 0.56 each on average. These counts move charge from anions to cations, so they compare only between sites with like neighbours, and to about 0.03 electron. In our tests such counts followed large changes of a gradient, but not always those of about 10%.", "Where the asymmetry is near 1, Vzz's sign and axis say little."]}, "run_times": {"this_property": ["r²SCAN single point with electric field gradients (38 atoms, 72 k-points): 16 s on 16 vCPUs (AMD EPYC).", "r²SCAN single point (38 atoms, 72 k-points): 28 s on 16 vCPUs (AMD EPYC).", "Together these used 12 vCPU-minutes."]}}